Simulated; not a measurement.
{"formula": "ScW2Mo3", "space_group": "P4/mmm", "property": "Bader charges", "method": {"name": "r²SCAN, with Bader's analysis of the density", "program": "our DFT code", "known_error": "In our tests on over 100 crystals, our DFT code's and VASP's mean charges of an element differed by 0.01 e in the median, and by about 0.3 e at most, in perchlorates, where our DFT code's match a calculation with all the electrons."}, "notes": ["Sites are numbered by element in the order of the structure's list, and are given only where an element's atoms differ by 0.05 e or more.", "A Bader charge is not an oxidation state: in a salt it's usually smaller, and in an alloy it also counts how the atoms share the space.", "Our own script averages the atoms' charges, and gives any maximum of the density on a bond between two like atoms of a non-metal or metalloid to those atoms.", "Electrons between the atoms, as in an electride, count as an atom's unless the density has a maximum there.", "The values leave out spin–orbit coupling."], "structure": {"cell": {"a": 3.172, "c": 9.848}, "sites": [["Sc", "1a", 0, 0, 0], ["W", "2g", 0, 0, 0.3375], ["Mo", "1d", 0.5, 0.5, 0.5], ["Mo", "2h", 0.5, 0.5, 0.1871]], "relaxed_in": "r²SCAN", "starting_structure": "a calculated one from the Alexandria database"}, "values": {"mean_charges_e": {"Sc": 1.32, "W": -0.09, "Mo": -0.38}, "charges_of_unlike_sites_e": {"Mo1": 0.08, "Mo2": -0.61}, "mean_basin_volumes_Å3": {"Sc": 10.9, "W": 16.8, "Mo": 18.2}}, "ground_state": {"method": "r²SCAN", "program": "our DFT code", "energy_above_hull_meV_per_atom": 81, "magnetic_order": "none"}, "run_times": {"this_property": ["Our DFT code, r²SCAN single point with Bader charges (6 atoms, 864 k-points): 26 s on 4 vCPUs (Intel Xeon)."]}}